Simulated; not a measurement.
{"formula": "Tl2Cu2ThSe4", "space_group": "C2/m", "property": "band gap", "method": {"name": "HSE06, without phonons or spin–orbit coupling, but for the values that name the coupling", "program": "dft", "known_error": "In our tests on 80 compounds of Cu or Ag, HSE06 missed the measured gap by 0.35 eV on average, and was usually too narrow."}, "notes": ["The change that spin–orbit coupling makes to the gap is from HSE06 made self-consistent with it."], "structure": {"cell": {"a": 14.889, "b": 4.119, "c": 7.893, "beta": 109.59}, "sites": [["Tl", "4i", 0.1401, 0, 0.5693], ["Cu", "4i", 0.3153, 0, 0.0065], ["Th", "2a", 0, 0, 0], ["Se", "4i", 0.2044, 0, 0.1836], ["Se", "4i", 0.4744, 0, 0.2398]], "relaxed_in": "r²SCAN+rVV10", "starting_structure": "a calculated one from the Alexandria database"}, "values": {"band_gap_eV": 1.75, "gap_type": "direct", "valence_top_at": "Γ", "conduction_bottom_at": "Γ", "least_direct_gap_eV": 1.75, "band_gap_with_spin_orbit_eV": 1.65, "gap_type_with_spin_orbit": "indirect", "least_direct_gap_with_spin_orbit_eV": 1.74}, "ground_state": {"method": "r²SCAN+rVV10", "program": "dft", "energy_above_hull_meV_per_atom": 4, "band_gap_eV": 1.2, "band_gap_with_spin_orbit_eV": 1.07, "magnetic_order": "none"}, "run_times": {"this_property": ["HSE06 single point with band energies, 2 runs (9 atoms): 13 s (16 k-points, bands at 1 k-point) and 32 s (80 k-points, bands at 3 k-points) on 16 vCPUs.", "HSE06+SOC single point with band energies (9 atoms, 16 k-points, bands at 1 k-point): 76 s on 16 vCPUs (Intel Xeon).", "Together these used 32 vCPU-minutes."]}}